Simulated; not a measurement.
{"formula": "Y3ThP4", "space_group": "Cmmm", "property": "plasma frequency and Fermi velocity", "method": {"name": "r²SCAN", "program": "The DFT code and BoltzTraP2 26.3.1", "known_error": "In our tests on 28 metals, its plasma frequencies missed the measured ones by 13% in the median and were mostly too high, most of all in the magnets Fe and FeSn, at 1.7 and 2.6 times the measured."}, "notes": ["BoltzTraP2 interpolated the bands from 472 irreducible k-points. The sums over the Fermi surface are at 300 K, without spin–orbit coupling. The plasma frequency is Drude's, unscreened. All electrons are taken to have one mean free path λ, which isn't calculated. Correlations that make electrons heavier are left out."], "structure": {"cell": {"a": 8.099, "b": 11.454, "c": 4.061}, "sites": [["Y", "2a", 0, 0, 0], ["Y", "4f", 0.25, 0.25, 0.5], ["Th", "2b", 0.5, 0, 0], ["P", "4h", 0.2457, 0, 0.5], ["P", "4i", 0, 0.2483, 0]], "relaxed_in": "r²SCAN", "starting_structure": "a calculated one from the Alexandria database"}, "values": {"plasma_frequency_eV": 3.89, "rms_fermi_velocity_1e5_m_per_s": 8.01, "resistivity_times_mean_free_path_1e-16_ohm_m2": 26.1, "lowest_plasma_frequency_eV": 3.79, "highest_plasma_frequency_eV": 3.96, "resistivity_times_mean_free_path_along_best_axis_1e-16_ohm_m2": 25.0, "resistivity_times_mean_free_path_along_worst_axis_1e-16_ohm_m2": 27.7}, "ground_state": {"method": "r²SCAN", "program": "dft", "energy_above_hull_meV_per_atom": 2, "magnetic_order": "none"}, "notes_on_the_results": {"notes": ["The plasma frequency is 3.96 eV along a, 3.93 along c and 3.79 along b, with a root mean square of 3.89. On their own k-mesh, these sums have 0.21 states per eV and atom at the Fermi level.", "The resistivity times λ is 25.0 × 10⁻¹⁶ Ω m² along a, 25.8 along c and 27.7 along b, with a harmonic mean of 26.1."]}, "run_times": {"this_property": ["r²SCAN single point with band energies (8 atoms, 240 k-points, bands at 74 k-points): 28 s on 4 vCPUs (Intel Xeon).", "r²SCAN single point with band energies, 4 runs (8 atoms, 240 k-points): from 11 s (bands at 472 k-points) to 24 s (bands at 185 k-points) on 16 vCPUs (Intel Xeon), summing to 72 s.", "BoltzTraP2, band interpolation and Boltzmann transport, 3 runs (8 atoms, 2 bands): from 4 s (185 irreducible k-points) to 5 s (472 irreducible k-points) on 4 vCPUs, summing to 14 s.", "Together these used 22 vCPU-minutes."]}}